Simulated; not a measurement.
{"film": "amorphous In–Ga–Zn oxide (In:Ga:Zn = 4:1:1)", "defect": "a proton", "series": "Protons in whole cells of amorphous In–Ga–Zn oxides, from film to film", "method": "Plane-wave PAW DFT in our DFT code, at the one k-point (¼, ¼, ¼) and at the film's own fixed lattice. r²SCAN found the structures, with the middle of a smooth cutoff at 330 eV in the searches and then at 540 eV. HSE06, DD-PBE0 and HISS are single points at those structures, at 510 eV. DD-PBE0 has 1/ε∞ = 0.257 of exact exchange, by the film's calculated ε∞, and HISS is a double range-separated hybrid. An even number of electrons was relaxed without spin, and then tested for a lower magnetic state in r²SCAN, but not in the hybrids. \"HSE06, relaxed\" has each structure converged again in HSE06. The search alone was at the k-point (½, ½, ½). A site is named by the metals about its O in the perfect film. The proton was relaxed from three starts on every O, and from more on the lower ones, with no anneal of the film. The hydride was relaxed in holes throughout the cell, and again about the lowest. A minimum or a hop wasn't kept if its atoms that move over 0.5 Å are 20 or more, and form a chain across the cell, and so join their own images. A glass can relax for good when it's disturbed. So at low or limiting minima the defect was undone and the film relaxed, and any gain of over 0.05 eV was added back there, and at each minimum that is nearer to that film than to the first. That test can miss a gain, so a low site may still owe some of its depth to one. It can also find a gain that a form hadn't taken, which puts that form too high. At −1, H was also searched throughout the cell as a hydroxyl beside two electrons that metals trap, mostly by drawing two metals together as the O between them made way. That search was at (¼, ¼, ¼), and passed over any form whose undoing left the glass itself lower. Each such form has its own correction for images. It had no hops, so how fast it arises is unknown. The table's energies are r²SCAN single points at 540 eV on the search's structures. An O's lowest minimum may also be one that the search for hops came upon, and the low sites were searched hardest. The cell's lowest were relaxed again at 540 eV. A linear fit of ours, of the hybrids' energies to interatomic distances, then picked any further minima of charge +1 that a hybrid might put under the lowest, and up to three of those were converged too. One was passed over if it lay in another relaxed film, or if its own or a neighbour's undoing showed a gain in r²SCAN, or by that fit one of over half its depth in a hybrid. No value is the fit's. A formation energy has the Fermi level at the same method's conduction edge, with the atoms at rest, counts O from ½O₂ and H from ½H₂, and has Kumagai and Oba's correction for a charge's images, as the mean over the cell's converged structures at that charge. The level is the Fermi level at which the lowest forms that were found at the two charges tie, wherever they lie in the cell. It's counted from that edge, so one in the gap is negative. Lengths, charges and harmonic wavenumbers are r²SCAN's. In, Ga and Zn count as bonded to O within 2.65, 2.35 and 2.5 Å, and to H within 2.45, 2.2 and 2.25. A bond to O is broken or made if it passes that by 0.15 Å on both sides.", "film's_making": "The film is modelled by 7 cubic, periodic and stoichiometric cells of 174 atoms, with no surface and no hydrogen of their own. A learned potential cooled each from a melt, at 10 K/ps from 1,900 to 700 K, at no pressure. 1 more of this film's cells was dropped for beginning to crystallise. r²SCAN relaxed the cells to zero pressure, though a cube keeps a shear stress of about 1 GPa, and aged them: it put a vacancy (neutral, and +2) or a proton at each O, or a hydride beside each metal atom, relaxed, undid that and relaxed again, and kept any form that was over 0.04 eV lower with no O–O or metal–metal bond. A wider search can still find lower ones. A sputtered or ALD film isn't made so, and its structure may differ.", "known_errors": "In six cells of different compositions, r²SCAN's search for the proton went on with more starts at every O and about 70% more hops, which lowered the lowest site in one, by 0.06 eV. An anneal by a learned potential, of 32 ps at up to 900 K, then led to a deeper site in two, by 0.12 and 0.18 eV (9 and 15% of the long-range barrier), or in all six, by up to 0.5, if changes that span the cell count. None of those cells was of lowered density. Some of a site's depth in a hybrid may be a gain of the film's that r²SCAN lacks. The remaining tests were of defects at single sites in such films. Forms in five compositions were relaxed again in cells eight times as large, in r²SCAN at the lower cutoff and with no new search. Some bare vacancies then gave their electrons to the band, and fell by 0.4 to 1.5 eV (30% of r²SCAN's gap or more), so the small cell can hold forms that a film wouldn't. They were all three neutral ones whose filled level lay within 0.3 eV of the conduction edge, three of 13 from there to 0.7, and seven of nine at +1 within 0.6, but none of 13 deeper forms. With electrons kept at the defect, 39 levels moved by 0.05 eV (root mean square; 4% of that gap), and 81 formation energies by 0.06, but 20 others, in which more than five atoms move over 0.5 Å, by 0.18 (15%). At the same structures, 16 r²SCAN levels differed in VASP by 0.04 eV, and 40 formation energies by 0.07 (root mean squares; 3 and 5% of the gap). From each method's conduction edge, 29 levels lay on average 0.57 eV higher in r²SCAN than in the RPA with G₀W₀'s edge, and 0.40 higher in HSE06 (19 and 14% of G₀W₀'s gap). DD-PBE0's and HISS's differed from the RPA's by 2 and 5% of it (root mean squares), though their gaps are 17% wider. Those tests were made before the hydroxyl was searched at −1. With about twice the starts its energy stayed within 0.05 eV at 17 of 24 sites, fell at six, by up to 0.3 eV (about 25% of r²SCAN's gap), and rose at one, by 0.4. A site then also starts from the whole cell's other minima, which lowered about one in eight, by a median of 0.3 eV and up to 1.2. Others may be missed by as much. In cells eight times as large, 20 forms with two electrons trapped beside one H were relaxed again too. Five of the nine whose filled level lay over r²SCAN's conduction edge or within 0.3 eV of it gave them to the band, but none of 11 deeper ones. With their electrons kept, their levels moved by 0.05 eV (root mean square; 3% of r²SCAN's gap). With the hydroxyl, 13 r²SCAN levels differed in VASP by 0.02 eV (2% of the gap), and 11 lay on average 0.57 eV over the RPA's, HSE06's 0.36 over, DD-PBE0's 0.04 under and HISS's 0.06 over (19, 12, 1 and 2% of G₀W₀'s gap). The correction for images puts its whole charge at the H, which by a model of two point charges lowers its level by about 0.02 eV.", "lab_check": "We found no measured thermodynamic level or formation energy of this defect in an amorphous film, so those and their trends with composition are unchecked. r²SCAN and HSE06 make H a shallow donor in crystalline ZnO, In₂O₃ and β-Ga₂O₃, as H or muonium is observed to be, while DD-PBE0 and HISS put its (+1/−1) level 0.3 eV under β-Ga₂O₃'s conduction edge. In dense amorphous InGaZnO₄ each method makes the lowest H⁺ stabler than the lowest H⁻ up to the conduction edge, in all eight cells, and in HSE06 no neutral atom was stable at any of 58 sites, as measured carriers and muons imply. A hydroxyl beside two trapped electrons, which was searched after that check, is stabler than the cell's lowest H⁺ at the edge in one of them in DD-PBE0 and HISS, and in none in r²SCAN or HSE06. With no bar set, H⁻'s filled level there (at the 50 or so sites where it stood out from the valence band) was on average 27% shallower in HSE06 than a measured state that grows with H but may be OH's, and 3 to 6% deeper in HISS and DD-PBE0. Five of hydrogen's harmonic wavenumbers in crystalline ZnO and In₂O₃ were 5.3% from measured ones in r²SCAN (root mean square, with the stretches' anharmonicity taken out), which just misses our bar of 5%. HSE06's gap of amorphous InGaZnO₄ is 21% under measured ones, and DD-PBE0's and HISS's are 8 to 9% over.", "cell": {"name": "cell 4", "atoms": "In48 Ga12 Zn12 O102", "side_Å": 13.05, "film's_density_g/cm³": 6.37, "defects_per_cm³": "5e+20"}, "table_in_r²SCAN": {"columns": "the O and its metals; and at its lowest minimum, H's distances to that O and to the next in Å, the furthest move of an atom of the film in Å, and the energy. Energies are in eV, over the table's lowest.", "rows": ["72 In2GaZn 1.006 1.68 1.6 0.88", "73 In2Zn 0.974 2.45 0.5 0.74", "74 In3 0.996 1.77 0.7 0.49", "75 In3 0.995 1.75 0.8 0.76", "76 In3Ga 0.976 2.00 0.4 1.26", "77 In3Ga 1.037 1.49 0.8 1.08", "78 In2GaZn 0.970 2.22 1.1 0.56", "79 In3Zn 1.001 1.69 0.8 0.72", "80 In3Ga 0.993 1.79 1.0 0.56", "81 In4 0.975 2.31 1.0 1.19", "82 In2Ga 1.002 1.74 0.6 0.51", "83 In4 1.025 1.68 0.6 1.49", "84 In2Ga 1.017 1.57 0.8 0.40", "85 In2GaZn 1.018 1.52 0.6 1.41", "86 In2GaZn 0.971 2.20 1.4 0.97", "87 In2GaZn 0.989 1.70 0.8 0.00", "88 In3Ga 1.056 1.42 0.8 1.10", "89 In2GaZn 1.028 1.50 1.2 0.77", "90 In2Ga 1.010 1.66 0.3 0.80", "91 In3Zn 0.973 2.17 0.9 0.64", "92 InGaZn2 1.044 1.47 0.7 0.93", "93 In3 0.968 2.21 0.8 0.90", "94 In2GaZn 0.999 1.67 0.4 1.51", "95 In2Zn2 0.985 1.85 0.7 0.72", "96 In2GaZn 0.980 1.90 1.5 1.16", "97 In2Ga 0.991 1.86 0.7 0.69", "98 In3Zn 1.002 1.60 0.4 1.49", "99 In3Zn 0.991 1.93 0.9 0.72", "100 In3Zn 0.990 1.95 0.8 1.03", "101 In3Ga 0.982 2.11 0.8 1.18", "102 In2GaZn 1.032 1.47 1.2 0.75", "103 In2Ga 1.024 1.58 0.3 1.36", "104 In4 0.977 2.21 0.6 1.47", "105 In2GaZn 0.986 1.94 0.9 1.11", "106 InGaZn 1.029 1.56 0.4 0.63", "107 InGaZn2 1.004 1.64 0.7 0.44", "108 In4 0.982 1.94 0.7 1.12", "109 In2Zn2 0.987 1.64 1.4 0.73", "110 In3Zn 0.968 2.61 1.1 0.49", "111 InGaZn2 0.984 1.85 0.9 0.90", "112 In4 0.976 2.26 0.6 1.62", "113 In3Ga 0.981 1.96 1.0 1.31", "114 In3 0.983 1.72 0.5 0.11", "115 In3Ga 1.010 1.64 0.8 0.99", "116 In2Zn2 0.986 1.92 0.7 0.96", "117 In4 0.966 2.00 0.5 1.27", "118 In3 1.043 1.49 0.8 0.50", "119 In3Zn 0.993 1.73 0.8 0.96", "120 In3Zn 0.974 2.14 0.8 0.63", "121 In3Zn 0.980 2.16 0.6 0.59", "122 In2Ga 0.972 2.31 0.7 1.14", "123 In2Ga 0.980 2.16 0.4 1.24", "124 In4 1.018 1.51 1.0 0.76", "125 In2Ga 1.032 1.61 0.6 0.68", "126 In3Zn 0.993 1.82 0.4 1.09", "127 In4 0.990 1.96 1.0 1.42", "128 In3Ga 0.988 1.81 0.8 1.41", "129 In3Zn 0.982 2.04 0.7 0.83", "130 In2Ga 0.976 2.37 1.0 1.35", "131 In2Ga2 1.000 1.60 0.3 1.73", "132 In3Ga 0.988 1.59 0.9 1.11", "133 In3Zn 0.986 1.77 0.3 1.49", "134 In3 1.041 1.47 1.0 1.11", "135 In3Ga 1.017 1.68 0.4 1.44", "136 In2GaZn 0.979 1.83 0.8 1.17", "137 InGa2Zn 0.996 1.64 0.4 1.27", "138 In2Zn 1.027 1.47 2.1 0.43", "139 In4 0.977 2.06 0.5 0.76", "140 InGaZn 1.042 1.52 0.4 0.92", "141 In2Ga2 1.012 1.58 0.7 1.08", "142 In3Zn 0.983 2.17 0.6 1.53", "143 In3Ga 0.996 1.72 0.3 1.99", "144 In2Ga2 0.993 1.87 0.7 1.10", "145 InGa2 0.975 2.20 1.6 0.73", "146 In2Zn2 0.979 2.10 0.5 1.50", "147 In3 0.982 2.16 0.8 0.71", "148 In4 0.977 1.98 0.4 1.44", "149 In3Zn 0.993 1.77 0.3 1.39", "150 In4 1.037 1.49 0.7 1.46", "151 In4 0.973 1.98 0.7 1.25", "152 In2Ga 1.029 1.51 0.7 0.86", "153 In2GaZn 1.010 1.64 0.8 0.45", "154 InGa2Zn 1.018 1.58 1.0 0.90", "155 In4 0.991 1.74 1.4 1.28", "156 In4 1.006 1.54 1.1 0.56", "157 In3 0.980 1.94 0.3 0.27", "158 In4 0.990 1.78 0.6 1.45", "159 In3Ga 0.986 1.76 0.6 1.45", "161 In2Ga 1.006 1.66 0.3 0.60", "162 In2GaZn 0.974 2.33 0.6 1.31", "163 In3Zn 0.970 2.35 1.1 0.70", "164 In2GaZn 0.998 1.72 0.8 1.06", "165 InGa2Zn 0.999 1.62 1.6 1.21", "167 In3Zn 0.980 2.04 0.6 0.74", "168 In2GaZn 0.980 1.96 0.8 1.58", "169 In3Ga 0.993 1.76 0.5 0.35", "170 In3 0.977 2.02 0.8 0.63", "171 In4 1.004 1.65 0.3 1.66", "172 In3Zn 1.007 1.67 1.2 1.22", "173 In3Zn 0.982 2.04 1.1 0.95"], "mean_eV": 0.99, "standard_deviation_eV": 0.39, "mean_by_metals_eV": {"In3": "0.61 at 9 sites", "InGaZn2": "0.76 at 3 sites", "In2Ga": "0.87 at 11 sites", "In3Zn": "0.96 at 18 sites", "In2GaZn": "0.98 at 15 sites", "In2Zn2": "0.98 at 4 sites", "InGa2Zn": "1.13 at 3 sites", "In3Ga": "1.17 at 13 sites", "In4": "1.26 at 16 sites", "In2Ga2": "1.31 at 3 sites"}}, "O_on_which_no_minimum_was_kept": {"In3Ga": 2}, "cell's_gap_eV": {"r²SCAN": 1.27, "HSE06": 2.29, "DD-PBE0": 3.04, "HISS": 3.21, "HSE06, relaxed": 2.35}, "lowest_at_charge_+1": [{"site": "O 87 (In2GaZn)", "its_metals_in_the_perfect_film_(and_how_many_O_each_has)": "Zn at 2.04 Å (4 O), In at 2.08 Å (6 O), In at 2.20 Å (5 O), Ga at 2.22 Å (6 O)", "hydrogen_is": "a hydroxyl", "hydrogen": [{"nearest_O_Å": 0.989, "next_O_Å": 1.7, "between_those_O_Å": 2.67, "nearest_O's_metals": "In at 2.12 Å (6 O), In at 2.20 Å (5 O)", "Bader_charge_e": 0.62}], "H's_wavenumbers_cm⁻¹": [3211, 1121, 910], "film's_change": {"furthest_move": "O by 0.79 Å", "move_over_0.5_Å": "4 O and 1 Zn", "bonds_broken": "1 In–O, 1 Ga–O and 2 Zn–O", "bonds_made": "1 In–O and 3 Zn–O"}, "atoms_within_3.5_Å_xyz": "H 0.00 0.00 0.00; O -0.24 -0.83 0.48; O 0.66 1.22 -0.98; O -2.14 0.22 -1.32; In 1.45 -2.10 0.52; Zn -0.58 0.41 -2.53; In -2.31 -1.37 -0.01; Ga 2.44 0.76 -1.08; O -1.70 2.07 1.11; In 0.04 2.91 0.08; O 2.59 -1.05 -0.96; Zn 1.03 0.62 2.71; O 2.45 -0.52 1.95; O 1.12 2.40 1.86; O -0.80 0.20 3.33; Ga -0.83 -1.61 2.99", "formation_energy_eV": {"r²SCAN": -1.66, "HSE06": -1.57, "DD-PBE0": -1.25, "HISS": -1.32, "HSE06, relaxed": -1.53}}, {"site": "O 87 (In2GaZn)", "its_metals_in_the_perfect_film_(and_how_many_O_each_has)": "Zn at 2.04 Å (4 O), In at 2.08 Å (6 O), In at 2.20 Å (5 O), Ga at 2.22 Å (6 O)", "hydrogen_is": "a hydroxyl", "hydrogen": [{"nearest_O_Å": 0.989, "next_O_Å": 1.7, "between_those_O_Å": 2.68, "nearest_O's_metals": "In at 2.11 Å (6 O), In at 2.20 Å (5 O)", "Bader_charge_e": 0.62}], "H's_wavenumbers_cm⁻¹": [3222, 1113, 908], "film's_change": {"furthest_move": "O by 0.77 Å", "move_over_0.5_Å": "2 O and 1 Zn", "bonds_broken": "1 In–O and 2 Zn–O", "bonds_made": "2 Zn–O"}, "atoms_within_3.5_Å_xyz": "H 0.00 0.00 0.00; O -0.24 -0.83 0.47; O 0.66 1.21 -1.00; O -2.14 0.20 -1.34; In 1.45 -2.10 0.45; Zn -0.58 0.39 -2.55; In -2.31 -1.39 -0.02; Ga 2.45 0.77 -1.10; O -1.71 2.04 1.10; In 0.02 2.89 0.07; Zn 1.03 0.63 2.69; O 2.63 -1.03 -0.98; O 2.44 -0.52 1.92; O 1.10 2.41 1.85; O -0.80 0.16 3.31; Ga -0.78 -1.65 2.96", "formation_energy_eV": {"r²SCAN": -1.58, "HSE06": -1.47, "DD-PBE0": -1.15, "HISS": -1.2, "HSE06, relaxed": -1.53}, "notes": ["Converging it again in HSE06 moved an atom by 0.6 Å, to the same structure as another site, so the two count once in relaxed HSE06."]}], "lowest_H⁻_at_charge_−1,_from_174_starts": [{"hydrogen_is": "H on metal", "hydrogen": [{"nearest_O_Å": 2.241, "its_metals": "Zn at 1.61 Å (3 O), In at 1.82 Å (4 O)", "Bader_charge_e": -0.36}], "H's_wavenumbers_cm⁻¹": [1702, 1287, 530], "film's_change": {"furthest_move": "Zn by 0.37 Å", "bonds_broken": "1 Zn–O"}, "atoms_within_3.5_Å_xyz": "H 0.00 0.00 0.00; Zn 1.09 -0.97 -0.67; In -0.47 1.24 -1.25; O -0.19 0.28 2.22; O -2.22 1.13 0.06; O -1.72 -0.46 -2.08; O 1.93 -1.76 0.98; O 2.64 0.86 0.23; O 1.67 -0.07 -2.35; O 0.42 2.94 -0.19; In 0.42 -1.65 2.51; O 0.57 -2.81 -1.16; O -1.04 -2.64 1.34; Ga -3.06 -0.57 -0.56; In -2.08 1.03 2.19", "formation_energy_eV": {"r²SCAN": 0.94, "HSE06": 0.74, "DD-PBE0": 0.39, "HISS": 0.21, "HSE06, relaxed": 0.69}}, {"hydrogen_is": "H on metal", "hydrogen": [{"nearest_O_Å": 2.521, "its_metals": "In at 1.87 Å (5 O), In at 1.97 Å (5 O)", "Bader_charge_e": -0.45}], "H's_wavenumbers_cm⁻¹": [1379, 1094, 680], "film's_change": {"furthest_move": "Zn by 0.72 Å", "move_over_0.5_Å": "1 Zn", "bonds_broken": "1 Zn–O", "bonds_made": "1 Zn–O"}, "atoms_within_3.5_Å_xyz": "H 0.00 0.00 0.00; In -1.30 0.91 0.99; In 0.84 -1.39 1.11; O 2.50 -0.24 0.16; O -1.25 -0.51 -2.18; O -0.17 -0.28 2.61; Zn 2.17 0.89 -1.51; O -2.78 -0.37 0.11; O -0.91 -2.63 0.65; O 0.90 2.34 -1.51; O -1.92 2.26 -0.57; O -0.03 2.47 1.76; In -2.17 -2.10 -1.06; In -1.14 1.80 -2.40; O 1.66 -2.85 -0.28; O 2.21 -0.80 -2.58", "formation_energy_eV": {"r²SCAN": 1.07, "HSE06": 0.93, "DD-PBE0": 0.59, "HISS": 0.5, "HSE06, relaxed": 0.89}}], "level_(+1/−1)_with_H⁻_alone_at_−1,_from_the_conduction_edge_eV": {"r²SCAN": 1.3, "HSE06": 1.15, "DD-PBE0": 0.82, "HISS": 0.77, "HSE06, relaxed": 1.11}, "methods_agree_on_its_sign": true, "lowest_hydroxyls_beside_two_trapped_electrons_at_charge_−1,_from_398_starts": [{"hydrogen_is": "a hydroxyl", "hydrogen": [{"nearest_O_Å": 0.98, "next_O_Å": 2.68, "between_those_O_Å": 3.04, "nearest_O's_metals": "In at 2.18 Å (6 O), In at 2.21 Å (6 O)", "Bader_charge_e": 0.49}], "trapped_electrons": {"of_the_highest_filled_level": "Zn with 4 O has 14% (and gains 0.31 e), In with 4 O has 14% (and gains 0.53 e)", "closest_of_those_metals": "Zn–In at 2.57 Å, against 3.03 in the perfect film"}, "H's_wavenumbers_cm⁻¹": [3332, 892, 638], "film's_change": {"furthest_move": "Zn by 1.08 Å", "move_over_0.5_Å": "1 Zn and 3 O", "bonds_broken": "1 In–O, 1 Ga–O and 2 Zn–O", "bonds_made": "1 In–O and 2 Zn–O"}, "atoms_within_3.5_Å_xyz": "H 0.00 0.00 0.00; O 0.76 0.00 -0.62; In -1.86 0.95 1.02; Zn -0.50 -0.93 2.13; In 2.44 -0.10 0.76; O 1.19 0.51 2.35; In 0.33 -1.34 -2.32; O -1.59 2.43 -0.47; O -0.79 -2.78 1.20; O -1.50 -0.26 -2.78; O -3.13 -0.76 0.09; In 1.45 2.18 -2.08; O -0.92 2.70 2.03; O 2.76 2.12 -0.37", "formation_energy_eV": {"r²SCAN": 0.45, "HSE06": 0.22, "DD-PBE0": -0.09, "HISS": -0.11, "HSE06, relaxed": 0.14}, "notes": ["Here, in r²SCAN and HSE06, the highest filled level lies over the conduction edge or within 0.3 eV of it, so in a larger cell the band may take its electrons.", "The film doesn't go back once this form is undone, but in r²SCAN stays 0.31 eV over where it began, which could hide a gain of its own."]}, {"hydrogen_is": "a hydroxyl", "hydrogen": [{"nearest_O_Å": 1.014, "next_O_Å": 1.51, "between_those_O_Å": 2.53, "nearest_O's_metals": "In at 2.12 Å (5 O), In at 2.21 Å (6 O), Zn at 2.38 Å (5 O)", "Bader_charge_e": 0.62}], "trapped_electrons": {"of_the_highest_filled_level": "In with 4 O has 15% (and gains 0.56 e), In with 4 O has 14% (and gains 0.60 e)", "closest_of_those_metals": "In–In at 2.74 Å, against 3.37 in the perfect film"}, "H's_wavenumbers_cm⁻¹": [2691, 1217, 1123], "film's_change": {"furthest_move": "O by 3.04 Å", "move_over_0.5_Å": "2 O", "bonds_broken": "3 In–O", "bonds_made": "1 In–O and 1 Zn–O"}, "atoms_within_3.5_Å_xyz": "H 0.00 0.00 0.00; O 0.57 0.41 0.73; O -0.83 -0.51 -1.16; O -2.27 0.06 1.09; In -0.82 1.17 2.13; In -1.77 -1.93 0.04; In 0.75 -0.44 -2.51; In 1.38 -1.10 2.12; Zn -2.64 0.47 -0.80; Zn 2.54 1.19 -0.36; O -0.41 -2.33 1.70; In -0.60 2.61 -1.23; O 2.68 -0.45 -1.52; O 1.50 2.81 -0.55; O 0.49 1.67 -2.75; O 3.09 0.04 1.25; O 2.19 -2.56 0.77", "formation_energy_eV": {"r²SCAN": 0.54, "HSE06": 0.29, "DD-PBE0": -0.03, "HISS": -0.01, "HSE06, relaxed": 0.25}, "notes": ["The film doesn't go back once this form is undone, but in r²SCAN stays 1.49 eV over where it began, which could hide a gain of its own."]}, {"hydrogen_is": "a hydroxyl", "hydrogen": [{"nearest_O_Å": 1.033, "next_O_Å": 1.46, "between_those_O_Å": 2.49, "nearest_O's_metals": "In at 2.18 Å (6 O), In at 2.25 Å (6 O), Zn at 2.39 Å (5 O)", "Bader_charge_e": 0.62}], "trapped_electrons": {"of_the_highest_filled_level": "In with 3 O has 22% (and gains 0.78 e), In with 5 O has 12% (and gains 0.37 e)", "closest_of_those_metals": "In–In at 2.75 Å, against 3.85 in the perfect film"}, "H's_wavenumbers_cm⁻¹": [2388, 1294, 1190], "film's_change": {"furthest_move": "O by 2.07 Å", "move_over_0.5_Å": "2 O and 1 In", "bonds_broken": "3 In–O and 1 Ga–O", "bonds_made": "2 In–O and 1 Zn–O"}, "atoms_within_3.5_Å_xyz": "H 0.00 0.00 0.00; O 0.58 0.46 0.72; O -0.81 -0.55 -1.08; In -0.96 1.19 2.08; O -2.32 -0.13 1.18; Zn -2.45 0.66 -0.65; In 0.72 -0.50 -2.48; In -1.88 -1.97 0.03; In 1.27 -1.17 2.11; Zn 2.58 0.90 -0.51; O 1.29 1.57 -2.03; In 0.34 2.79 -0.61; O -1.52 2.43 0.32; O -0.50 -2.42 1.70; O 2.68 -0.80 -1.53; O 3.03 -0.10 1.25; O 2.09 -2.68 0.80", "formation_energy_eV": {"r²SCAN": 0.64, "HSE06": 0.28, "DD-PBE0": -0.05, "HISS": -0.14, "HSE06, relaxed": 0.25}, "notes": ["Here, in r²SCAN, the highest filled level lies over the conduction edge or within 0.3 eV of it, so in a larger cell the band may take its electrons."]}], "that_level_with_the_lower_of_H⁻_and_a_hydroxyl_beside_two_trapped_electrons_eV": {"r²SCAN": 1.06, "HSE06": 0.89, "DD-PBE0": 0.58, "HISS": 0.59, "HSE06, relaxed": 0.83}, "methods_agree_on_that_one's_sign": true, "note_on_it": "In r²SCAN and HSE06 it rests on a shallow trap, whose electrons the band may take in a larger cell.", "notes": ["The defect was undone at 78 minima of charge +1, and the film gained under 0.05 eV at each."], "run_times": ["rough r²SCAN relaxations of a search, in our DFT code, 59 runs (174 to 175 atoms): 46 to 588 s each on 8 vCPUs (AMD EPYC, Intel Xeon).", "r²SCAN single points at the search's sites, with the search for lower states, in our DFT code, 5 runs (175 atoms): 28 to 118 s each on one H200.", "r²SCAN single points at the search's sites, with the search for lower states, in our DFT code (175 atoms): 12 s on one H100.", "rough r²SCAN relaxations of a search, in our DFT code, 21 runs (175 atoms): 23 to 62 s each on one H200.", "rough r²SCAN relaxations of a search, in our DFT code (175 atoms): 45 s on one H100.", "r²SCAN relaxation and single point, in our DFT code, 8 runs (174 to 175 atoms): 14 to 23 s each on one H200.", "single points in HSE06, DD-PBE0, HISS, with the search for lower states, in our DFT code, 17 runs (174 to 175 atoms): 39 to 61 s each on one H200.", "HSE06 relaxation and single point, in our DFT code, 8 runs (174 to 175 atoms): 21 to 35 s each on one H200.", "single points in r²SCAN, HSE06, DD-PBE0, HISS, with the search for lower states, in our DFT code (174 atoms): 136 s on one H200.", "single points in HSE06, with the search for lower states, in our DFT code (174 atoms): 38 s on one H200.", "the whole cell's rough r²SCAN force constants, by finite differences, in our DFT code, 15 runs (175 atoms): 140 to 172 s each on one H200.", "single points in HSE06, DD-PBE0, HISS, with the search for lower states, in our DFT code, 6 runs (175 atoms): 45 to 64 s each on one H100.", "r²SCAN saddle search and single point, in our DFT code, 10 runs (175 atoms): 15 to 22 s each on one H200.", "HSE06 saddle search and single point, in our DFT code, 11 runs (175 atoms): 29 to 62 s each on one H200.", "r²SCAN saddle search and single point, in our DFT code (175 atoms): 16 s on one H100.", "the whole cell's rough r²SCAN force constants, by finite differences, in our DFT code, 2 runs (175 atoms): 163 to 174 s each on one H100.", "the molecule H₂ in each method, in our DFT code (2 atoms): 136 s on one H200.", "r²SCAN saddle search and single point, in our DFT code (175 atoms): 699 s on 8 vCPUs (Intel Xeon).", "HSE06 saddle search and single point, in our DFT code (175 atoms): 30 s on one H100.", "r²SCAN force constants by finite differences, in our DFT code, 7 runs (175 atoms): 11 to 18 s each on one H200.", "rough r²SCAN relaxations of a search, in our DFT code, 105 runs (174 to 175 atoms): 101 to 4,346 s each on 4 vCPUs (AMD EPYC, Intel Xeon).", "r²SCAN relaxation and single point, in our DFT code, 6 runs (174 to 175 atoms): 171 to 551 s each on 8 vCPUs (AMD EPYC, Intel Xeon).", "HSE06 relaxation and single point, in our DFT code, 3 runs (175 atoms): 23 to 47 s each on one H100.", "r²SCAN force constants by finite differences, in our DFT code, 3 runs (175 atoms): 483 to 555 s each on 8 vCPUs (Intel Xeon)."]}